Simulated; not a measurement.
{"formula": "Ti2GeC", "space_group": "P6_3/mmc", "property": "the elastic constants, and the bulk, shear and Young's moduli", "method": {"name": "small strains, starting from the crystal as relaxed in LDA", "program": "our DFT code", "run_in": "LDA", "as_run": ["Our DFT code strained the relaxed crystal, in LDA."], "in_general": "The cell is strained slightly along each independent direction, its atoms are relaxed, and the elastic constants are read from the stresses, in the ground state's own method and magnetic order. The moduli are Hill's means for a dense polycrystal at 0 K. They say how a perfect crystal gives at first, and nothing of when it yields or breaks. Our DFT code, VASP or ABINIT gives the forces and stresses, and our own scripts fit the constants to them. Outside our DFT code they also relax the atoms, and they correct VASP's stress for its cutoff."}, "notes": ["Our DFT code strained the relaxed crystal, in LDA."], "values": {"bulk_modulus_in_GPa": 179, "shear_modulus_in_GPa": 121, "Young's_modulus_in_GPa": 296}, "structure": {"cell": {"a": 3.029, "c": 12.766}, "sites": [["Ti", "4f", "1/3", "2/3", 0.5895], ["Ge", "2c", "1/3", "2/3", 0.25], ["C", "2a", 0, 0, 0]], "relaxed_in": "LDA", "starting_structure": "a calculated one from the Materials Project"}, "notes_on_the_results": {"notes": ["Elastic constants in GPa (atoms relaxed under strains of about 2%, x along a and y in the plane of a and b): C₁₁ = 324, C₁₂ = 90.0, C₁₃ = 115, C₃₃ = 326, C₄₄ = 137.", "A polycrystal, by Hill's mean: bulk modulus 179 GPa, shear modulus 121 GPa, Young's modulus 296 GPa, Poisson's ratio 0.23."]}, "run_times": {"this_calculation": ["Our DFT code, LDA relaxation in a fixed cell for the elastic constants, 4 runs (8 atoms, 2,904 k-points): from 9 s (3 steps) to 88 s (5 steps) on 16 vCPUs, summing to 3.1 min."]}}